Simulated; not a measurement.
{"material": "amorphous SiO₂/largely crystalline HfO₂ with an oxide layer of 50% P and 50% Tc", "family": "dipole layers between amorphous silica and largely crystalline hafnia", "design": {"dopant": "P", "codopant": "Tc", "share": 50}, "added_cations_1e14_per_cm2": {"P": 3.63, "Tc": 3.63}, "method": "Learned potentials made this structure. NEP89 quenched the two films, and PET-MAD relaxed them, and then, with every mass set to 25 u, melted the middle of the stack at 5000 K, held it at 3200 K for 4.5 ps, cooled it to 1400 K in 9 ps and then to 100 K, and relaxed it. r²SCAN at 500 eV (PAW, Γ point, dipole correction) then relaxed it for up to 12 steps, towards 0.12 eV/Å. Atoms tagged 0 stayed where the potentials put them, and those tagged 2 moved as one body. The undoped stacks' and crystalline oxides' values were calculated beforehand in the DFT code, with the same PAW files. A threshold shift is the vacuum step of a blank, which is the same stack with a layer of HfO₂, less this stack's. In trials with P alone, no chain of bonds joined the silica to the hafnia in 3 of 16 cells. The shift of such a cell is that of two separate faces with the oxide between them, and not of a bonded gate stack. In trials with Tc alone, no chain of bonds joined the silica to the hafnia in 8 of 11 cells. The shift of such a cell is that of two separate faces with the oxide between them, and not of a bonded gate stack.", "check_against_measurements": "This method missed its check: for six elements, differences between mean shifts were 0.32 V off, where 0.25 was allowed and predicting no change gives 0.44. That supports a large change's direction, and not its size. The other quantities are unchecked. No measured shift was compared for P. No measured shift was compared for Tc.", "limits": "There is no silicon channel, gate metal or fixed charge, and the layer was put at the interface by hand. The potentials have no explicit long-range electrostatics. PET-MAD's energies favour large dipoles more than r²SCAN's do, so it probably exaggerates differences between layers. The slab's free faces can set its gap. The melt's height is fixed by an assumed volume for each oxide, which the added thickness mostly repeats.", "note": "This is one small glass. Its step scatters from glass to glass by 0.6 to 1.2 V, depending on the layer, so only the mean of many is a prediction. A state's shares are as the DFT code divides it among the atoms, and another division would give other shares.", "zero_of_the_shifts": "The blank only adds HfO₂ to HfO₂, which should shift nothing, yet its vacuum step lies 0.26 ± 0.05 V from that of the stack with no layer, for an unknown cause. So the zero of these shifts is unsure by about that much, and those from the blank were mostly more negative than the measured ones.", "r2SCAN": {"vacuum_step_hafnia_less_silica_eV": -0.015, "slab_gap_eV": 0.746, "highest_filled_state_shares": {"O": 0.95, "Si": 0.0, "Hf": 0.05, "P": 0.0, "Tc": 0.0}, "lowest_empty_state_shares": {"O": 0.48, "Si": 0.0, "Hf": 0.01, "P": 0.0, "Tc": 0.51}, "threshold_shift_V": -1.881, "largest_force_left_eV_per_angstrom": 0.117, "dopants": {"P": {"effective_coordination_number": 3.96, "oxygen_bond_angstrom": 1.539, "share_of_its_oxygens_on_Si": 0.06, "share_of_its_oxygens_on_Hf": 0.81}, "Tc": {"effective_coordination_number": 4.04, "oxygen_bond_angstrom": 1.745, "share_of_its_oxygens_on_Si": 0.11, "share_of_its_oxygens_on_Hf": 0.56}}, "Si_O_Si_bridges": 46, "oxygens_on_one_Si": 4, "O_O_bonds": 0}, "structure_from_the_learned_potentials": {"cell_angstrom": [10.5, 10.5, 31.0], "elements": "O O O O Si Si O Si Si Si Si O O Si O O O O Si O O O Si O O O Si Si O Si Si Si Si O O O O Si O O O Si O Si O O O O Si O O O O O O Si Si O Si O O O O O Si O O O O Si O O Hf O O O O O O O O O O O O O O Hf O Hf O Hf O O Hf O O O O O Hf Hf O Hf O O O O O Hf O Hf Hf Hf O Hf O Hf O Hf O O O O O O Hf Hf Hf O Hf O O O Hf Hf Hf O O O O Hf Hf O O P Tc O O O O O O P O O O O O P O O Tc P O O Tc O O O Tc O O O O O", "tags": "11100110101111110100100100100100010101110111101110000011010011101010010111211112112221122211221212112121222222211222121212121112221211212112111211111111111111111111111111111111", "positions_angstrom": [[0.23, 1.511, 10.432], [9.484, 7.817, 11.365], [1.581, 1.647, 12.331], [1.158, 9.436, 7.093], [10.282, 9.322, 7.9], [6.829, 5.75, 12.232], [4.364, 5.194, 15.258], [3.871, 9.848, 6.408], [0.7, 2.758, 11.452], [7.702, 5.45, 6.359], [3.854, 0.204, 9.271], [4.154, 6.699, 10.594], [1.064, 6.771, 10.243], [8.144, 8.284, 12.111], [4.503, 8.506, 12.392], [9.905, 3.434, 12.151], [6.388, 6.367, 6.16], [1.102, 9.39, 11.615], [8.786, 3.986, 8.752], [4.925, 8.612, 6.238], [10.208, 4.708, 9.086], [4.45, 1.598, 8.729], [5.206, 7.167, 6.921], [8.388, 9.687, 12.899], [5.641, 7.363, 8.486], [8.546, 9.056, 5.32], [4.193, 6.943, 12.19], [4.771, 2.083, 7.216], [7.656, 3.997, 5.625], [1.137, 5.183, 9.688], [1.164, 9.407, 5.482], [3.706, 4.853, 7.816], [9.131, 0.048, 5.723], [4.904, 4.876, 8.922], [3.899, 6.18, 6.88], [8.134, 3.477, 10.122], [9.299, 10.493, 7.352], [8.358, 3.236, 11.707], [5.946, 0.172, 12.459], [5.314, 5.926, 12.809], [9.624, 7.906, 7.439], [6.52, 0.169, 15.507], [2.868, 6.454, 13.024], [5.532, 9.432, 11.529], [4.931, 9.912, 10.142], [0.422, 7.996, 5.073], [2.58, 0.457, 10.175], [6.682, 5.936, 10.609], [5.414, 6.236, 9.643], [3.931, 3.467, 6.984], [6.352, 2.299, 7.084], [4.395, 0.877, 6.173], [0.125, 0.099, 5.016], [2.744, 9.601, 5.223], [7.71, 6.935, 12.912], [1.329, 0.469, 11.164], [9.46, 7.758, 5.803], [6.881, 8.613, 11.131], [7.792, 2.586, 6.43], [8.871, 6.288, 5.583], [7.437, 4.291, 12.525], [7.99, 1.707, 12.006], [5.074, 9.701, 17.753], [8.246, 1.367, 5.44], [7.454, 0.531, 12.934], [8.867, 2.793, 7.641], [1.503, 4.056, 10.84], [2.251, 5.004, 8.515], [7.91, 5.144, 7.965], [0.375, 8.216, 10.681], [3.472, 9.816, 7.996], [0.054, 9.223, 9.451], [1.806, 5.886, 20.608], [7.002, 1.849, 18.498], [1.404, 9.46, 25.981], [2.814, 9.752, 22.395], [3.372, 0.095, 20.114], [3.315, 4.564, 19.964], [5.957, 4.835, 21.625], [6.647, 5.962, 25.984], [0.314, 10.13, 21.596], [5.161, 2.315, 20.978], [1.719, 7.709, 24.164], [9.462, 9.465, 25.932], [9.458, 5.969, 25.939], [7.701, 8.415, 18.58], [0.872, 7.35, 16.323], [5.499, 0.712, 25.553], [4.249, 4.219, 23.971], [8.091, 5.965, 24.462], [3.348, 3.602, 13.334], [3.589, 8.823, 20.885], [4.249, 0.712, 23.966], [6.974, 4.214, 24.168], [0.682, 5.413, 17.021], [6.973, 0.713, 24.168], [0.878, 6.447, 18.766], [4.205, 5.972, 25.929], [8.198, 4.586, 20.398], [7.704, 0.324, 20.317], [5.503, 4.213, 25.556], [5.478, 0.876, 19.852], [6.973, 7.714, 24.171], [4.16, 3.967, 21.754], [1.722, 0.712, 24.164], [9.501, 0.713, 23.978], [9.461, 2.463, 25.933], [6.648, 9.464, 25.984], [1.719, 4.216, 24.159], [2.837, 9.461, 24.448], [4.206, 9.464, 25.921], [9.123, 0.83, 21.82], [1.907, 0.966, 21.446], [0.256, 0.711, 25.559], [9.5, 4.216, 23.979], [5.498, 7.713, 25.557], [7.445, 10.431, 16.832], [0.257, 4.212, 25.56], [5.557, 9.38, 20.764], [0.254, 7.71, 25.562], [1.279, 9.051, 18.071], [1.403, 5.958, 25.982], [8.457, 9.313, 22.314], [1.404, 2.465, 25.975], [2.975, 5.644, 22.267], [2.848, 2.501, 22.32], [7.47, 8.756, 20.552], [2.839, 5.963, 24.451], [8.089, 9.464, 24.46], [4.206, 2.464, 25.92], [9.648, 4.069, 21.858], [6.647, 2.463, 25.98], [0.174, 2.192, 21.865], [0.662, 3.512, 17.805], [8.091, 2.463, 24.459], [10.436, 8.068, 22.034], [2.838, 2.465, 24.446], [8.241, 2.569, 22.352], [0.197, 5.955, 21.899], [9.501, 7.71, 23.978], [9.484, 7.99, 20.295], [9.932, 8.032, 18.331], [6.583, 8.26, 16.926], [4.248, 7.712, 23.968], [0.512, 4.095, 20.197], [0.507, 2.888, 19.197], [4.205, 5.764, 18.469], [1.566, 1.872, 19.556], [7.091, 6.26, 16.239], [9.538, 10.218, 18.248], [2.899, 5.272, 17.44], [9.21, 6.054, 17.758], [1.7, 7.887, 21.032], [7.236, 5.496, 21.172], [9.598, 2.216, 19.318], [3.201, 8.351, 15.651], [8.785, 7.942, 16.332], [9.1, 2.006, 16.716], [3.698, 6.993, 19.749], [8.605, 6.376, 16.318], [5.467, 4.68, 18.557], [0.828, 9.85, 15.259], [8.511, 1.127, 17.999], [4.307, 0.429, 17.17], [7.326, 1.07, 14.448], [5.093, 0.896, 15.872], [1.772, 8.966, 16.323], [4.45, 1.551, 18.184], [1.662, 4.834, 15.134], [8.155, 5.836, 22.383], [3.103, 5.011, 14.189], [4.964, 7.043, 17.52], [9.545, 5.521, 15.489], [6.242, 9.124, 15.148], [6.825, 6.803, 20.509], [2.87, 0.157, 16.802]]}, "structure_after_r2SCAN": {"cell_angstrom": [10.5, 10.5, 31.0], "elements": "O O O O Si Si O Si Si Si Si O O Si O O O O Si O O O Si O O O Si Si O Si Si Si Si O O O O Si O O O Si O Si O O O O Si O O O O O O Si Si O Si O O O O O Si O O O O Si O O Hf O O O O O O O O O O O O O O Hf O Hf O Hf O O Hf O O O O O Hf Hf O Hf O O O O O Hf O Hf Hf Hf O Hf O Hf O Hf O O O O O O Hf Hf Hf O Hf O O O Hf Hf Hf O O O O Hf Hf O O P Tc O O O O O O P O O O O O P O O Tc P O O Tc O O O Tc O O O O O", "tags": "11100110101111110100100100100100010101110111101110000011010011101010010111211112112221122211221212112121222222211222121212121112221211212112111211111111111111111111111111111111", "positions_angstrom": [[0.274, 1.51, 10.433], [9.515, 7.908, 11.457], [1.621, 1.678, 12.333], [1.158, 9.436, 7.093], [10.282, 9.322, 7.9], [6.848, 5.774, 12.244], [4.343, 5.472, 15.482], [3.871, 9.848, 6.408], [0.72, 2.766, 11.453], [7.702, 5.45, 6.359], [3.89, 0.191, 9.275], [4.141, 6.682, 10.642], [1.039, 6.776, 10.259], [8.16, 8.339, 12.197], [4.55, 8.5, 12.406], [9.915, 3.421, 12.146], [6.388, 6.367, 6.16], [1.143, 9.412, 11.611], [8.786, 3.986, 8.752], [4.925, 8.612, 6.238], [10.21, 4.704, 9.088], [4.45, 1.598, 8.729], [5.206, 7.167, 6.921], [8.318, 9.702, 13.076], [5.641, 7.363, 8.486], [8.546, 9.056, 5.32], [4.213, 6.935, 12.244], [4.771, 2.083, 7.216], [7.656, 3.997, 5.625], [1.136, 5.193, 9.692], [1.164, 9.407, 5.482], [3.706, 4.853, 7.816], [9.131, 0.048, 5.723], [4.895, 4.891, 8.932], [3.899, 6.18, 6.88], [8.158, 3.438, 10.131], [9.299, 10.493, 7.352], [8.361, 3.217, 11.732], [5.92, 0.2, 12.518], [5.343, 5.927, 12.849], [9.624, 7.906, 7.439], [6.527, 0.335, 15.834], [2.897, 6.489, 13.135], [5.563, 9.462, 11.559], [4.98, 9.914, 10.148], [0.422, 7.996, 5.073], [2.637, 0.456, 10.204], [6.674, 5.975, 10.622], [5.396, 6.252, 9.663], [3.931, 3.467, 6.984], [6.352, 2.299, 7.084], [4.395, 0.877, 6.173], [0.125, 0.099, 5.016], [2.744, 9.601, 5.223], [7.721, 6.955, 12.932], [1.381, 0.489, 11.179], [9.46, 7.758, 5.803], [6.938, 8.682, 11.175], [7.792, 2.586, 6.43], [8.871, 6.288, 5.583], [7.465, 4.316, 12.514], [7.976, 1.718, 12.151], [5.087, 9.92, 18.146], [8.246, 1.367, 5.44], [7.393, 0.56, 13.097], [8.867, 2.793, 7.641], [1.51, 4.07, 10.843], [2.251, 5.004, 8.515], [7.91, 5.144, 7.965], [0.383, 8.242, 10.702], [3.472, 9.816, 7.996], [0.045, 9.215, 9.453], [1.702, 6.138, 21.065], [6.916, 2.049, 18.913], [1.253, 9.665, 26.452], [2.694, 9.971, 22.853], [3.252, 0.275, 20.552], [3.244, 4.796, 20.389], [5.828, 5.067, 22.047], [6.496, 6.167, 26.455], [0.183, 10.343, 22.079], [5.008, 2.528, 21.37], [1.568, 7.915, 24.636], [9.311, 9.67, 26.403], [9.307, 6.174, 26.41], [7.64, 8.674, 18.996], [1.108, 7.399, 16.507], [5.348, 0.917, 26.024], [4.098, 4.424, 24.442], [7.94, 6.17, 24.933], [3.361, 3.692, 13.699], [3.489, 9.022, 21.364], [4.098, 0.917, 24.437], [6.823, 4.419, 24.64], [0.694, 5.628, 17.446], [6.822, 0.918, 24.639], [0.859, 6.717, 19.138], [4.054, 6.177, 26.4], [8.088, 4.781, 20.864], [7.629, 0.539, 20.753], [5.352, 4.419, 26.027], [5.341, 1.08, 20.264], [6.822, 7.919, 24.642], [4.053, 4.168, 22.261], [1.571, 0.917, 24.635], [9.35, 0.918, 24.449], [9.31, 2.668, 26.404], [6.497, 9.669, 26.455], [1.568, 4.421, 24.63], [2.686, 9.666, 24.919], [4.055, 9.67, 26.392], [8.99, 1.031, 22.318], [1.786, 1.16, 21.918], [0.105, 0.917, 26.03], [9.349, 4.421, 24.45], [5.347, 7.918, 26.028], [7.478, 10.712, 17.156], [0.106, 4.418, 26.031], [5.454, 9.595, 21.184], [0.103, 7.916, 26.034], [1.146, 9.235, 18.232], [1.252, 6.163, 26.454], [8.312, 9.5, 22.764], [1.252, 2.67, 26.446], [2.843, 5.824, 22.705], [2.721, 2.711, 22.774], [7.368, 8.986, 20.985], [2.688, 6.168, 24.922], [7.938, 9.669, 24.931], [4.055, 2.669, 26.391], [9.532, 4.27, 22.336], [6.496, 2.668, 26.451], [0.036, 2.402, 22.31], [0.645, 3.739, 18.26], [7.94, 2.668, 24.93], [10.307, 8.275, 22.518], [2.687, 2.67, 24.917], [8.114, 2.782, 22.812], [0.073, 6.187, 22.346], [9.35, 7.915, 24.449], [9.396, 8.237, 20.736], [9.856, 8.295, 18.794], [6.517, 8.449, 17.372], [4.097, 7.917, 24.439], [0.423, 4.33, 20.651], [0.431, 3.131, 19.652], [4.141, 5.893, 18.968], [1.451, 2.086, 20.028], [7.117, 6.495, 16.661], [9.469, 10.498, 18.699], [2.901, 5.472, 17.815], [9.217, 6.289, 18.198], [1.575, 8.11, 21.509], [7.129, 5.712, 21.618], [9.496, 2.498, 19.722], [3.431, 8.508, 16.112], [8.846, 8.172, 16.782], [9.045, 2.307, 17.148], [3.552, 7.204, 20.206], [8.626, 6.613, 16.759], [5.384, 4.783, 19.007], [1.096, 9.844, 15.346], [8.456, 1.404, 18.416], [4.3, 0.616, 17.52], [7.228, 1.114, 14.604], [5.119, 1.088, 16.242], [1.884, 9.028, 16.574], [4.372, 1.734, 18.548], [1.661, 4.992, 15.401], [8.014, 6.054, 22.844], [3.08, 5.155, 14.448], [5.003, 7.194, 18.124], [9.554, 5.747, 15.929], [6.241, 9.276, 15.569], [6.749, 7.009, 20.918], [2.884, 0.294, 17.122]]}, "run_times": ["melt and quench of 2 cells with the learned potential PET-MAD, 64 runs (176 atoms): 3,109 to 8,227 s each on 4 vCPUs (AMD EPYC, Intel Xeon).", "r²SCAN relaxation, 126 runs (176 atoms): 161 to 2,006 s each on 16 vCPUs (AMD EPYC, Intel Xeon).", "HSE06 single point, 3 runs (176 atoms): 823 to 1,023 s each on 16 vCPUs (AMD EPYC)."]}